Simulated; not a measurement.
{"formula": "C14H18CuN4O14", "space_group": "P-1", "property": "effective masses", "method": {"name": "r²SCAN+rVV10 without spin–orbit coupling or phonons, as the bare bands' conductivity masses, averaged over each edge's carriers at 300 K", "program": "The DFT code and BoltzTraP2 26.3.1"}, "notes": ["A carrier's mass is the harmonic mean over directions.", "The distance to the next band is the least at one k-point, among the states within 0.1 eV of the edge.", "A density-of-states mass is that of one band with both spins which would hold as many carriers.", "The moments are held in their order, which a real crystal may have lost at 300 K. Another order, even of nearly the same energy, can halve or double a heavy mass.", "Values are capped at 50 mₑ. A heavier mass is only rough, and the interpolation's noise can make it far too light.", "Coordinates of k are in the reciprocal axes of the conventional cell.", "The remaining notes are on the crystal's structure and ground state.", "Without a U, the gap in r²SCAN+rVV10 of a compound with moments on an open d shell can be several times too narrow.", "r²SCAN+rVV10 can choose the wrong magnetic order, or give one to a crystal that really has none."], "caution": "Some of these results are doubtful; see the notes after them.", "structure": {"cell": {"a": 7.394, "b": 6.662, "c": 9.963, "alpha": 87.7, "beta": 76.82, "gamma": 78.16}, "sites": [["N", "2i", 0.1274, 0.0202, 0.804], ["N", "2i", 0.3713, 0.3341, 0.2216], ["H", "2i", 0.0752, 0.4662, 0.8854], ["H", "2i", 0.0675, 0.7624, 0.7286], ["H", "2i", 0.2302, 0.2073, 0.0696], ["H", "2i", 0.1661, 0.5454, 0.4032], ["H", "2i", 0.315, 0.3779, 0.8916], ["H", "2i", 0.262, 0.7708, 0.1524], ["H", "2i", 0.3498, 0.3718, 0.6254], ["H", "2i", 0.3545, 0.1402, 0.4313], ["H", "2i", 0.3623, 0.7584, -0.0034], ["Cu", "1a", 0, 0, 0], ["C", "2i", 0.1821, 0.3287, 0.8941], ["C", "2i", 0.1321, 0.8946, 0.7012], ["C", "2i", 0.2026, 0.1888, 0.7761], ["C", "2i", 0.211, 0.9356, 0.565], ["C", "2i", 0.2137, 0.8027, 0.4482], ["C", "2i", 0.2881, 0.2365, 0.643], ["C", "2i", 0.2904, 0.1095, 0.5366], ["O", "2i", 0.1212, 0.2325, 0.0223], ["O", "2i", 0.1494, 0.6342, 0.4865], ["O", "2i", 0.1981, 0.3906, 0.2762], ["O", "2i", 0.245, 0.7437, 0.0611], ["O", "2i", 0.2708, 0.8501, 0.3284], ["O", "2i", 0.4172, 0.2131, 0.1183], ["O", "2i", 0.5049, 0.6105, 0.7332]], "relaxed_in": "r²SCAN+rVV10", "starting_structure": "a measured one from the Crystallography Open Database"}, "values": {"electron_mass_mₑ": "over 50", "electron_masses_by_direction_mₑ": {"at 19° from [110]": "over 50", "at 18° from the normal to the ab plane": "over 50", "at 2° from [1−10]": "over 50"}, "electron_density_of_states_mass_mₑ": 14, "effective_density_of_conduction_states_at_300_K_per_cm3": 1.3e+21, "conduction_bottom_at": "zone-boundary point k = (0.5, 0, 0.5)", "distance_to_the_next_conduction_band_of_its_spin_eV": 1.03, "distance_to_the_conduction_bottom_of_the_other_spin_eV": 1.06, "hole_mass_mₑ": "over 50", "hole_masses_by_direction_mₑ": {"at 4° from [1−10]": 25, "at 15° from c": "over 50", "at 18° from [110]": "over 50"}, "hole_density_of_states_mass_mₑ": 10, "effective_density_of_valence_states_at_300_K_per_cm3": 8.3e+20, "valence_top_at": "zone-boundary point k = (0.5, 0, 0)", "distance_to_the_next_valence_band_of_its_spin_eV": 0.84, "distance_to_the_valence_top_of_the_other_spin_eV": 0.48}, "ground_state": {"method": "r²SCAN+rVV10", "program": "dft", "energy_above_hull_meV_per_atom": 332, "magnetic_order": "ferromagnetic", "kind_of_order_is_decided_in_this_method": false}, "notes_on_the_results": {"notes": ["Electrons, whose edge lies at the zone-boundary point k = (0.5, 0, 0.5): 140 mₑ at 19° from [110], 170 at 18° from the normal to the ab plane and 730 at 2° from [1−10], with a harmonic mean of 210. Their density-of-states mass, that of one band with both spins which would hold as many carriers as all their valleys do, is 13.9 mₑ. At the edge's own wavevector, the next band of its spin lies 1.21 eV higher. Among the states within 0.1 eV of the edge, that vertical distance falls to about 1.03 eV. The other spin's edge lies about 1.06 eV higher.", "The valence band comes within 0.02 eV of its top at the zone-boundary point k = (0.5, 0, 0.5) too.", "Holes, whose edge lies at the zone-boundary point k = (0.5, 0, 0): 25.2 mₑ at 4° from [1−10], 100 at 15° from c and 220 at 18° from [110], with a harmonic mean of 56. Their band comes within 0.02 eV of that edge at the zone-boundary point k = (0.5, 0, 0.5), where the gap counts as direct. Their density-of-states mass, that of one band with both spins which would hold as many carriers as all their valleys do, is 10.3 mₑ. At the edge's own wavevector, the next band of its spin lies 0.89 eV lower. Among the states within 0.1 eV of the edge, that vertical distance falls to about 0.84 eV. The other spin's edge lies about 0.48 eV lower.", "The gap of these bands, 1.56 eV, is well under HSE06's, 4.38, but HSE06 can overstate the gaps of such compounds, so either may be the nearer.", "The remaining notes are on the crystal's structure and ground state.", "The crystal's relaxation moved far from the starting structure.", "Its volume ends 10% smaller and its cell's b ends 10% shorter than in the measured structure from which it began. The calculation leaves out thermal and zero-point expansion.", "The magnetic order is undecided, since the lowest states are too close to rank with confidence."], "on_the_method": {"known_error": "We have no test on magnets or on crystals of molecules or on bands as narrow as its electrons' and holes', whose masses depend strongly on the functional, and whose real carriers often hop as small polarons."}}, "run_times": {"this_property": ["r²SCAN+rVV10 single point with band energies, 5 runs (51 atoms, 100 k-points, spin-polarised): from 24 s (bands at 1 k-point) to 3.4 min (bands at 320 k-points) on 16 vCPUs, summing to 7.3 min.", "BoltzTraP2, band interpolation and Boltzmann transport (51 atoms, 3 bands, 64 irreducible k-points): 3 s on 4 vCPUs (AMD EPYC).", "Together these used 1.9 vCPU-hours."]}}